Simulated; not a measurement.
{"formula": "Sr6CuBi2", "space_group": "P-62m", "property": "Bader charges", "method": {"name": "r²SCAN+rVV10, with Bader's analysis of the density", "program": "our DFT code", "known_error": "In our tests on over 100 crystals, our DFT code's and VASP's mean charges of an element differed by 0.01 e in the median, and by about 0.3 e at most, in perchlorates, where our DFT code's match a calculation with all the electrons."}, "notes": ["Sites are numbered by element in the order of the structure's list, and are given only where an element's atoms differ by 0.05 e or more.", "A Bader charge is not an oxidation state: in a salt it's usually smaller, and in an alloy it also counts how the atoms share the space.", "Our own script averages the atoms' charges, and gives any maximum of the density on a bond between two like atoms of a non-metal or metalloid to those atoms.", "Electrons between the atoms, as in an electride, count as an atom's unless the density has a maximum there.", "The values leave out spin–orbit coupling."], "caution": "The crystal's structure or ground state is in some doubt; see the notes after the results.", "values": {"mean_charges_e": {"Sr": 1.19, "Cu": -2.82, "Bi": -2.16}, "charges_of_unlike_sites_e": {"Sr1": 1.25, "Sr2": 1.13}, "mean_basin_volumes_Å3": {"Sr": 25.3, "Cu": 61.2, "Bi": 61.5}}, "structure": {"cell": {"a": 8.936, "c": 4.858}, "sites": [["Sr", "3f", 0.4129, 0, 0], ["Sr", "3g", 0.7527, 0, 0.5], ["Cu", "1a", 0, 0, 0], ["Bi", "2d", "1/3", "2/3", 0.5]], "relaxed_in": "r²SCAN+rVV10", "starting_structure": "a calculated one from the Alexandria database"}, "ground_state": {"method": "r²SCAN+rVV10", "program": "our DFT code", "energy_above_hull_meV_per_atom": 86, "magnetic_order": "none"}, "notes_on_the_results": {"notes": ["The remaining notes are on the crystal's structure and ground state.", "No moments are counted, by the atomic spheres and the net moment, but the run that gives the ground state's energy is spin-polarised, which the real crystal may not be. Its spin density's absolute value adds up to 0.15 μB per atom. Other results here may be for a state without spin."]}, "run_times": {"this_property": ["Our DFT code, r²SCAN+rVV10 single point with Bader charges, 2 runs (9 atoms, 360 k-points, spin-polarised): 64 to 69 s each on 16 vCPUs (AMD EPYC)."]}}